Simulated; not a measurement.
{"formula": "C8H16N4O2", "space_group": "P2_1/c", "property": "orbital make-up of the electronic states", "method": {"name": "r²SCAN+rVV10, with Löwdin's projections of the states", "program": "our DFT code", "known_error": "In our tests on 61 crystals, our DFT code and VASP agreed within 0.05 eV on a centre and 1 point on a share nine times in ten, but another choice of orbitals often changes a share by 10 to 60% of itself, and typically moves a centre by 0.1 eV, or by 0.3 for an early metal's d and 0.7 for a metal's p."}, "notes": ["Our DFT code projects the states on free atoms' orbitals, made orthogonal by Löwdin's method, and our own script averages over energy, so counts and shares are approximate.", "A shell's centre is the mean energy of the middle 80% of its filled states, over all its element's atoms, and its marks are the means around their 10% and 90% points. Its count includes its share of the bonds, so a formally empty shell has one too.", "Energies are from the valence-band top, and states are counted down to −12 eV. A shell may have gaps between its marks, so its centre is a mean and needn't be a level. Weight in a distant band can pull a mark far out, and the centre too.", "The shares of the highest filled and the lowest empty state are means over any states that are degenerate with them. Those within 0.3 eV can differ, since a flatter band nearby can outweigh that state.", "The rest of the states lies in shells that aren't named, such as most elements' outer s, or in no orbital, as between the atoms.", "The remaining notes are on the crystal's structure and ground state.", "In a crystal of molecules, the gap in r²SCAN+rVV10 was typically 35 to 45% narrower than by G₀W₀ in our tests."], "caution": "Some of these results are doubtful; see the notes after them.", "structure": {"cell": {"a": 9.67, "b": 6.339, "c": 7.732, "beta": 112.16}, "sites": [["C", "4e", 0.0928, 0.0048, 0.2661], ["C", "4e", 0.2168, 0.1663, 0.339], ["C", "4e", 0.2655, 0.7369, 0.286], ["C", "4e", 0.3936, 0.607, 0.8562], ["H", "4e", -0.0073, 0.0773, 0.1657], ["H", "4e", 0.068, 0.5619, 0.8825], ["H", "4e", 0.1873, 0.213, 0.92], ["H", "4e", 0.2335, 0.245, 0.2209], ["H", "4e", 0.2487, 0.6642, 0.4059], ["H", "4e", 0.2911, 0.6149, 0.2029], ["H", "4e", 0.4145, 0.5365, 0.7377], ["H", "4e", 0.489, 0.2243, 0.9135], ["O", "4e", 0.1326, 0.6608, 0.6683], ["N", "4e", 0.3532, 0.0616, 0.4595], ["N", "4e", 0.4714, 0.2141, 0.5265]], "relaxed_in": "r²SCAN+rVV10", "starting_structure": "a measured one from the Crystallography Open Database"}, "values": {"filled_shells": {"C 2p": {"electrons_per_atom": 2.7, "centre_eV": -5.9, "lower_mark_eV": -9.5, "upper_mark_eV": -2.9}, "H 1s": {"electrons_per_atom": 0.7, "centre_eV": -5.82, "lower_mark_eV": -10.7, "upper_mark_eV": -1.9}, "O 2p": {"electrons_per_atom": 4.4, "centre_eV": -4.12, "lower_mark_eV": -8.7, "upper_mark_eV": -1.2}, "N 2p": {"electrons_per_atom": 3.5, "centre_eV": -4.58, "lower_mark_eV": -9.8, "upper_mark_eV": -0.3}}, "shares_within_0.3_eV_of_the_valence_band_top_percent": {"N 2p": 68, "H 1s": 10, "C 2p": 9, "O 2p": 3, "the rest": 10}, "shares_within_0.3_eV_of_the_conduction_band_bottom_percent": {"C 2p": 31, "H 1s": 25, "N 2p": 7, "O 2p": 3, "the rest": 34}, "shares_of_the_highest_filled_state_percent": {"N 2p": 70, "C 2p": 9, "H 1s": 9, "O 2p": 2, "the rest": 10}, "shares_of_the_lowest_empty_state_percent": {"C 2p": 31, "H 1s": 26, "N 2p": 7, "O 2p": 3, "the rest": 33}}, "ground_state": {"method": "r²SCAN+rVV10", "program": "our DFT code", "energy_above_hull_meV_per_atom": 266, "magnetic_order": "none"}, "notes_on_the_results": {"notes": ["What a shell has below the lowest energy that is counted, as in the 2s bands of N, O and F, is left out, so its count can be short. That limit may run through a band here, so the marks and centres of H 1s may depend on it.", "The remaining notes are on the crystal's structure and ground state.", "Another structure of this formula, a measured one (COD 2218069) in space group Pnma, made of separate C₄H₈ON₂ molecules, lies 180 meV per atom below the crystal."]}, "run_times": {"this_property": ["Our DFT code, r²SCAN+rVV10 single point with density of states (60 atoms, 48 k-points, 504-point k-mesh for the density of states): 52 s on 16 vCPUs (AMD EPYC)."]}}